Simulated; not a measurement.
{"formula": "SnO2", "space_group": "P4_2/mnm", "property": "point defect", "of": {"defect": "Br on O's site"}, "method": {"name": "DD-RSH-CAM supercell at one k-point, with the atoms relaxed from where r²SCAN left them after a search in PBEsol, and corrected for its size, with r²SCAN's changes of energy in a larger supercell of 144 atoms", "program": "VASP 6.6.1, with our DFT code for the band gap and the permittivities, and pydefect 0.10.1 for the correction", "known_error": "This sort of defect wasn't checked systematically, but donors' levels deeper than 0.1 eV were 0.4 eV from measured ones on average, and anion vacancies' 0.2 eV; those tests had no larger supercell and no relaxation in the hybrid. This method failed a later check on impurities of many sorts, though it would have passed without the cases in Ge. It missed 6 of 24 measured levels, and we allowed at most a fifth. With each missed one put at a band edge, it was off by 19% of the gap on average, and a guess of mid-gap by 28%. That leaves out 82 more, which it hadn't settled or hadn't been run for. Of the 17 in hosts other than Ge it missed 3, and was off by 14%, against that guess's 25%."}, "notes": ["Charges from +1 to −1 were calculated, in a supercell of 72 atoms whose images lie 9.5 Å apart. There, at one mean-value k-point, away from Γ, VASP relaxed ten defect structures with PBEsol, and then, with r²SCAN, the best at each charge that the defect held. A relaxation stops, often at its first step in the second functional, once it is predicted to gain under 4 meV more in the first or 8 meV in the second, and that gain is counted. One that runs out of steps may have up to 50 meV left. The size correction (after Kumagai and Oba) uses a static permittivity of 9.6 to 11.9 by axis.", "Only the nearest neighbours are listed, so longer bonds may be left out.", "The remaining notes are on the crystal's structure and ground state.", "The gap of an oxide of Zn, Cd, In or tetravalent Sn in r²SCAN is often half the real one."], "caution": "Some of these results are doubtful; see the notes after them.", "values": {"host_band_gap_eV": 4.15, "stable_charges": [1, 0], "further_charges_may_be_stable": true, "transition_levels": [{"charges": "+1/0", "above_valence_band_eV": 4.12, "below_conduction_band_eV": 0.03, "kind": "shallow donor"}]}, "structure": {"cell": {"a": 4.76, "c": 3.201}, "sites": [["Sn", "2a", 0, 0, 0], ["O", "4f", 0.3059, 0.3059, 0]], "relaxed_in": "r²SCAN", "starting_structure": "a measured one from the Crystallography Open Database"}, "ground_state": {"method": "r²SCAN", "program": "our DFT code", "energy_above_hull_meV_per_atom": 0, "magnetic_order": "none"}, "notes_on_the_results": {"notes": ["VASP then relaxed the perfect cell and two of the defect's structures in DD-RSH-CAM, on the same lattice. The perfect cell's atoms moved by up to 0.01 Å, which gained 0.01 eV, and the defect's structures were given the same moves beforehand. The valence-band top is the perfect cell's highest level, moved by r²SCAN's step from its k-point to the true top. The gap of 4.15 eV is DD-RSH-CAM's by our DFT code on r²SCAN's structure, plus the 0.01 eV by which relaxing widened it at the cell's k-point. These values leave out spin–orbit coupling, which hardly changes the ground state's gap. DD-RSH-CAM's share of exact exchange falls from 100% at short range to 24% at long range, which is the inverse of the crystal's electronic permittivity, and is half way between at 0.3 Å.", "With r²SCAN, VASP also relaxed the states that are stable or nearly so in a larger supercell, of 144 atoms whose images lie 13.5 Å apart, and corrected them likewise. That changed their energies by −0.05 eV at +1. DD-RSH-CAM wasn't run in that cell, and its energies at those charges are given the same changes.", "As the Fermi level rises through the gap, the defect's charge goes from +1 to 0. (+1/0) is shallow: no deeper state of its electron was found, and a hydrogen-like model with a calculated band mass of 0.22 free-electron masses binds it by roughly 0.025 eV. No negative state was found to be stable in the gap.", "Counting from the valence-band top, the study from r²SCAN's energies, in HSE06's gap of 2.8 eV, has (+1/0) shallow, about 0.025 eV from the conduction-band bottom by a hydrogen-like model.", "At a charge of +1, it has 3 Sn at 2.42 to 2.48 Å and 5 O at 2.78 to 2.82 Å, where O had 3 Sn at 2.06 Å and 5 O at 2.60 to 2.92 Å, and lies 0.5 Å off the site.", "In DD-RSH-CAM some of the charge is in a band at a charge of 0, so that state is left out.", "The defect's own relaxation in DD-RSH-CAM gained 0.03 eV at +1.", "At a charge of −1 the extra electrons spread widely from each of the search's usual starting structures that settled in PBEsol, whose conduction band lies too low. So four distorted starting structures were relaxed again at a k-point where that band lies 1.65 eV higher. None gave a settled structure with those electrons localised in the gap. A DX centre isn't ruled out.", "These further numbers aren't settled. A state at a charge of 0 isn't counted, since some of the charge is in a band. If it is counted, then by DD-RSH-CAM's own states, at +1 and 0, (+1/0) lies 0.47 eV inside the conduction band. The energy of so spread an electron depends on the cell. At its one k-point, the perfect crystal's lowest empty level lies 1.06 eV above the conduction-band bottom, and the electron gains up to 0.45 eV by exchange with itself.", "A shallow level's depth isn't the hybrid's own, since the model takes its mass and permittivity from the study in r²SCAN. In our tests on nine oxides of Zn, Cd or main-group metals, DD-RSH-CAM's gap was always wider than the measured one, by 0.7 eV on average. So this gap may be too wide, and levels may lie nearer one edge or both than is given.", "The functionals r²SCAN, HSE06 and DD-RSH-CAM agree that this defect can turn positive (a donor level), and that it is stable at a charge of +1 and 0. A level counts here however deep it is, and needn't dope the crystal. Further charges may be stable in each. The one level that can be compared is (+1/0): r²SCAN, HSE06 and DD-RSH-CAM make it shallow by the same hydrogen-like model, and differ by under 1% of the gap. These results aren't independent: each hybrid starts from r²SCAN's structures and spins and tries no other charge, and r²SCAN takes HSE06's band edges."]}, "run_times": {"this_property": ["Our DFT code, r²SCAN DFPT permittivity and Born charges with their ground state (6 atoms, 192 k-points, further k-points of its own for the field's response): 23 s on 4 vCPUs (Intel Xeon 6975P-C).", "Our DFT code, RPA@r²SCAN dielectric matrix at one q-point with its ground state (6 atoms, 8 k-points, 651 empty bands, 150 eV screening cutoff): 4 s on 4 vCPUs (AMD EPYC).", "Our DFT code, DD-RSH-CAM single point (6 atoms, 175 k-points): 8 s on 16 vCPUs (AMD EPYC).", "Our DFT code, r²SCAN single point (6 atoms, 175 k-points): 2 s on 4 vCPUs (AMD EPYC).", "Our DFT code, HSE06 single point (6 atoms, 175 k-points): 9 s on 16 vCPUs (AMD EPYC).", "Our DFT code, r²SCAN single point with band energies (6 atoms, 250 k-points, bands at 4 k-points): 5 s on 4 vCPUs (AMD EPYC).", "Our DFT code, r²SCAN DFPT Γ-point phonons, permittivity and Born charges with their ground state (6 atoms, 192 k-points, further k-points of its own for the field's response): 4 s on one H100 GPU.", "pydefect, finite-size charge corrections, 11 runs: 2 to 3 s each on 4 vCPUs, summing to 24 s.", "Its runs, timed or not, include those on the perfect crystal, and the semilocal search for the defect's structures."]}}